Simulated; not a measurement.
{"reaction": "Zr(MeCp)2Me(OMe) + H2O → Zr(MeCp)2Me(OH) + MeOH", "what": "Exchange of OMe in methoxo(methyl)bis(methylcyclopentadienyl)zirconium with H2O, in the gas", "ligands": {"MeCp": "methylcyclopentadienyl", "Me": "methyl", "OMe": "methoxo", "OH": "hydroxo"}, "about": "Each species is calculated as one uncharged molecule in vacuum, in its lowest form found, whatever its form in a real solid, liquid or vapour. Molecules are chosen to fill series, and some have never been made.", "series": ["Exchange of OMe in Zr(MeCp)2Me(OMe) with a co-reactant, in the gas"], "method": {"program": "The DFT code, in Gaussian basis sets, with all electrons and scalar relativity (X2C).", "structures": "Shapes, conformers and spins were searched with the learned potential OrbMol-v2. The lowest few of each spin were then relaxed in PBE0-D3(BJ), which also gave the harmonic vibrations. That used x2c-TZVPPall on C and H, and the energies' basis on other atoms.", "energies": "Single points on those structures, each with a search for lower electronic states, in x2c-TZVPPall (quadruple zeta from K on) with added diffuse functions, and with no counterpoise correction. Open shells are unrestricted, and so is a singlet where that lowers it. Each species has the spin that is lowest in ωB97M-V, which is the main method. ωB97M(2) is a double hybrid.", "CCSD(T)": "On restricted Hartree–Fock orbitals, in x2c-TZVPPall, plus MP2's change on going to x2c-QZVPPall with added diffuse functions. Hf to Hg instead have cc-pwCVTZ-PP and cc-pwCVQZ-PP, with core potentials. The valence is correlated, with any shells just under it, and the rest is frozen. It isn't extrapolated to a complete basis.", "thermal_terms": "An ideal gas at 1 bar, of rigid rotors with PBE0-D3(BJ)'s unscaled harmonic vibrations. The entropy of modes under about 100 cm⁻¹ is damped by Grimme's formula. Only one conformer counts, so entropies and free energies of floppy molecules are rough. All the methods share these terms, and the spin–orbit shift.", "charges_and_bond_orders": "Intrinsic charges and spin populations come from the DFT code's own form of intrinsic atomic orbitals, and bond orders are Wiberg–Mayer indices in similar orbitals.", "spin_orbit_coupling": "Its shift is that of self-consistent two-component PBE0, in a triple-zeta basis with spin–orbit core potentials on heavy atoms. A light degenerate radical has its first-order lowering instead, and a free F, Cl or Br atom has its hydride's shift plus that lowering (an atom's from the DFT code's built-in PBE atom)."}, "check_against_measurements": "This reaction counts as unchecked, as the check had too few cases like it. On 30 measured exchange enthalpies (nearly all the mean, per ligand, of replacing all of a centre's halides, methyls or hydrides with HF or water), ωB97M-V is off by a mean of 5 kJ/mol (11%), and passes the marks that were set beforehand.", "check_of_the_search": "Of 139 random reactions that were searched again, with 2.5 times the effort and other random starts, 0 of 263 species and 2 of 32 saddles came out over 4 kJ/mol lower. The largest fall in a barrier was 41 kJ/mol (13%). The reaction enthalpies moved by a mean of 0.1 kJ/mol (0.04%). That leaves out 1 whose repeat hadn't ended.", "products_less_reactants": {"enthalpy_at_298_K_kJ_per_mol": {"ωB97M-V": 11.3, "PBE0-D3(BJ)": 12.8, "r²SCAN-D4": 10.9, "ωB97M(2)": 12.5, "CCSD(T)": 14.9}, "agreement": "The 5 values agree on its sign. They span 4 kJ/mol, or 35% of ωB97M-V's.", "its_parts_kJ_per_mol": {"ωB97M-V electronic energy": 10.7, "spin–orbit shift": 0.0, "PBE0-D3(BJ) zero-point energy": 4.1, "heating to 298 K": -3.6}, "PBE0-D3(BJ)_entropy_at_298_K_J_per_mol_K": 13, "ωB97M-V_Gibbs_energy_at_1_bar_kJ_per_mol": {"298 K": 7, "500 K": 3, "700 K": -3}, "D3(BJ)_dispersion's_part_of_PBE0's_value_kJ_per_mol": 7.0}, "barrier": {"path": "One step, in the reactant's spin, in which one molecule of the co-reactant binds to the centre, and passes a hydrogen to the leaving ligand's donor atom. No other mechanism was searched, and one may be faster. Any complex of the two reactants isn't calculated here. Where a Lewis acid meets a base such as NH3 or H2O, the barrier from their complex can be higher by 100 kJ/mol or more.", "search": "It's the lowest found in 32 tries with the learned potential OrbMol-v2, refined in PBE0-D3(BJ). Only the potential's own saddle, which lies close by, was followed downhill to both sides.", "check_against_measurements": "This kind of step is unchecked, as the check had no such case. A check on 9 measured activation energies (of β-hydride elimination from alkyls of B, Al and Ga, and of the decay of SiH4, Si2H6 and GeH4) missed its marks, as only 5 gave a saddle in PBE0. With ωB97M-V added for such saddles, 9 of the same cases give one, and ωB97M-V is off by a mean of 10 kJ/mol (6.3%), and most on Si2H6, whose saddle lies under its products. Its changes between like molecules are 83% off, and too few are clear for a verdict.", "notes": ["In enthalpy the saddle lies below the separate products, so parting those takes more than this barrier."], "from_the_separate_reactants_to_the_saddle_without_tunnelling": {"enthalpy_at_298_K_kJ_per_mol": {"ωB97M-V": 10.7, "PBE0-D3(BJ)": 9.8, "r²SCAN-D4": 3.9, "ωB97M(2)": 12.1, "CCSD(T)": 10.4}, "agreement": "The 5 values leave its sign open, as at least one is within 4 kJ/mol of zero. They span 8 kJ/mol, or 76% of ωB97M-V's.", "its_parts_kJ_per_mol": {"ωB97M-V electronic energy": 14.3, "spin–orbit shift": 0.0, "PBE0-D3(BJ) zero-point energy": 3.3, "heating to 298 K": -6.9}, "PBE0-D3(BJ)_entropy_at_298_K_J_per_mol_K": -172, "ωB97M-V_Gibbs_energy_at_1_bar_kJ_per_mol": {"298 K": 62, "500 K": 97, "700 K": 131}, "D3(BJ)_dispersion's_part_of_PBE0's_value_kJ_per_mol": -14.4}, "saddle_in_PBE0-D3(BJ)": {"imaginary_wavenumber_cm⁻¹": 586, "breaking": [{"bond": "O–H", "length_Å": 1.224, "order": 0.39}, {"bond": "Zr–O", "length_Å": 2.223, "order": 0.43}], "forming": [{"bond": "O–H", "length_Å": 1.157, "order": 0.44}, {"bond": "Zr–O", "length_Å": 2.305, "order": 0.4}], "moving_hydrogen's_intrinsic_charge_e": 0.37, "centre's_intrinsic_charge_e": 1.36, "atoms_Å": "Zr 0.000 0.000 0.000; C -1.341 -1.368 -1.649; C -1.854 -1.716 -0.372; C -3.237 -1.458 0.117; C -0.825 -2.382 0.315; C 0.317 -2.438 -0.516; C -0.021 -1.835 -1.744; H -1.878 -0.815 -2.403; H -3.301 -1.579 1.200; H -3.943 -2.159 -0.335; H -3.559 -0.448 -0.141; H -0.890 -2.770 1.319; H 1.267 -2.878 -0.257; H 0.629 -1.723 -2.598; C 1.011 2.162 -0.916; C 1.686 1.939 0.298; C 1.652 2.813 1.504; C 2.425 0.743 0.142; C 2.208 0.242 -1.154; C 1.311 1.114 -1.811; H 0.362 3.002 -1.118; H 2.349 3.648 1.396; H 1.936 2.257 2.397; H 0.655 3.221 1.668; H 3.050 0.296 0.898; H 2.647 -0.652 -1.566; H 0.942 1.012 -2.820; C 0.839 -0.719 2.030; H 1.235 0.116 2.613; H 0.055 -1.189 2.629; H 1.641 -1.455 1.917; C -1.758 0.933 2.788; O -1.205 1.091 1.517; H -0.969 0.732 3.515; H -2.473 0.103 2.823; H -2.279 1.847 3.092; O -1.809 1.272 -0.651; H -1.790 1.397 0.567; H -1.643 2.092 -1.111"}}, "rates": {"method": "Transition-state theory for this one path, with no tunnelling or recrossing, for a free precursor molecule in 100 Pa of the co-reactant. It's capped where the step or its reverse would outrun the collisions of hard spheres 5 Å across. Where the two bind by over about 90 kJ/mol, most of the precursor can be held as their complex, and reacts more slowly than this. It's the forward rate alone, in the high-pressure limit, so a small molecule at a reactor's pressure can be far slower, and a surface far faster. The rates aren't checked against measurements, and an error of 10 kJ/mol changes one 8-fold at 300 °C. The methods share their entropies, whose error can be tenfold too, and isn't in the spread.", "200 °C": {"log10_of_the_rate_per_s": {"ωB97M-V": -0.2, "PBE0-D3(BJ)": -0.1, "r²SCAN-D4": 0.6, "ωB97M(2)": -0.4, "CCSD(T)": -0.2}, "spread_across_methods_in_powers_of_ten": 0.9, "in_ωB97M-V": {"set_by": "the saddle", "ΔH_kJ_per_mol": 10, "log10_of_the_prefactor_of_exp(−ΔH/RT)_per_s": 0.9}}, "300 °C": {"log10_of_the_rate_per_s": {"ωB97M-V": 0.1, "PBE0-D3(BJ)": 0.2, "r²SCAN-D4": 0.7, "ωB97M(2)": 0.0, "CCSD(T)": 0.1}, "spread_across_methods_in_powers_of_ten": 0.7, "in_ωB97M-V": {"set_by": "the saddle", "ΔH_kJ_per_mol": 11, "log10_of_the_prefactor_of_exp(−ΔH/RT)_per_s": 1.1}}, "400 °C": {"log10_of_the_rate_per_s": {"ωB97M-V": 0.3, "PBE0-D3(BJ)": 0.4, "r²SCAN-D4": 0.8, "ωB97M(2)": 0.2, "CCSD(T)": 0.3}, "spread_across_methods_in_powers_of_ten": 0.6, "in_ωB97M-V": {"set_by": "the saddle", "ΔH_kJ_per_mol": 11, "log10_of_the_prefactor_of_exp(−ΔH/RT)_per_s": 1.2}}}, "species": [{"species": "Zr(MeCp)2Me(OMe)", "name": "methoxo(methyl)bis(methylcyclopentadienyl)zirconium", "formula": "C14H20OZr", "spin": "singlet", "starts_relaxed": {"by the learned potential": 32, "by DFT, until clearly higher": 2}, "in_PBE0-D3(BJ)": {"bonds_to_the_centre": [{"ligand": "MeCp", "count": 1, "binds": "by 5 of its 5 possible donor atoms", "distances_Å": {"Zr–C": [2.515, 2.541, 2.551, 2.553, 2.57]}, "sum_of_those_bonds'_orders": 1.12, "ligand's_intrinsic_charge_e": -0.31}, {"ligand": "MeCp", "count": 1, "binds": "by 5 of its 5 possible donor atoms", "distances_Å": {"Zr–C": [2.51, 2.522, 2.533, 2.543, 2.562]}, "sum_of_those_bonds'_orders": 1.15, "ligand's_intrinsic_charge_e": -0.29}, {"ligand": "Me", "count": 1, "distances_Å": {"Zr–C": 2.281}, "bond_order": 0.82, "relaxed_force_constant_N_per_m": 157, "ligand's_intrinsic_charge_e": -0.38}, {"ligand": "OMe", "count": 1, "distances_Å": {"Zr–O": 1.939}, "bond_order": 0.98, "relaxed_force_constant_N_per_m": 307, "ligand's_intrinsic_charge_e": -0.36}], "angles_degrees": {"C–Zr–MeCp": [103], "C–Zr–O": [98], "MeCp–Zr–MeCp": [130], "MeCp–Zr–O": [108, 109]}, "centre's_charge_e": {"intrinsic": 1.34, "Bader": 2.21}, "dipole_moment_D": 1.72, "highest_filled_level_eV": -6.19, "orbital_gap_eV": 5.75, "zero_point_energy_kJ_per_mol": 790.4, "entropy_at_298_K_J_per_mol_K": 577, "strongest_harmonic_infrared_bands_[cm⁻¹,km/mol]": [[807, 157], [821, 82], [1215, 386], [2982, 122], [3051, 101]], "atoms_Å": "Zr 0.000 0.000 0.000; C -1.431 -0.996 -1.813; C -2.045 -1.429 -0.616; C -3.398 -1.047 -0.125; C -1.136 -2.287 0.027; C 0.014 -2.426 -0.788; C -0.175 -1.641 -1.933; H -1.876 -0.330 -2.538; H -3.427 -1.022 0.964; H -4.147 -1.767 -0.466; H -3.692 -0.063 -0.493; H -1.287 -2.750 0.991; H 0.884 -3.021 -0.556; H 0.518 -1.530 -2.752; C 0.318 2.400 -0.744; C 1.297 2.195 0.251; C 1.376 2.875 1.575; C 2.206 1.238 -0.252; C 1.796 0.862 -1.546; C 0.619 1.578 -1.851; H -0.534 3.058 -0.658; H 2.086 3.707 1.542; H 1.710 2.190 2.356; H 0.408 3.277 1.873; H 3.069 0.859 0.273; H 2.295 0.152 -2.186; H 0.056 1.518 -2.769; C 1.390 -0.980 1.521; H 1.765 -0.230 2.225; H 0.830 -1.722 2.096; H 2.258 -1.485 1.087; C -2.056 1.685 1.907; O -1.277 0.758 1.247; H -1.771 1.747 2.964; H -3.118 1.415 1.863; H -1.949 2.688 1.473"}}, {"species": "H2O", "name": "water", "formula": "H2O", "smiles": "O", "spin": "singlet"}, {"species": "Zr(MeCp)2Me(OH)", "name": "hydroxo(methyl)bis(methylcyclopentadienyl)zirconium", "formula": "C13H18OZr", "spin": "singlet", "starts_relaxed": {"by the learned potential": 32, "by DFT, until clearly higher": 2}, "in_PBE0-D3(BJ)": {"bonds_to_the_centre": [{"ligand": "MeCp", "count": 1, "binds": "by 5 of its 5 possible donor atoms", "distances_Å": {"Zr–C": [2.517, 2.522, 2.533, 2.536, 2.556]}, "sum_of_those_bonds'_orders": 1.16, "ligand's_intrinsic_charge_e": -0.28}, {"ligand": "MeCp", "count": 1, "binds": "by 5 of its 5 possible donor atoms", "distances_Å": {"Zr–C": [2.505, 2.512, 2.533, 2.556, 2.572]}, "sum_of_those_bonds'_orders": 1.16, "ligand's_intrinsic_charge_e": -0.29}, {"ligand": "Me", "count": 1, "distances_Å": {"Zr–C": 2.28}, "bond_order": 0.81, "relaxed_force_constant_N_per_m": 157, "ligand's_intrinsic_charge_e": -0.38}, {"ligand": "OH", "count": 1, "distances_Å": {"Zr–O": 1.98}, "bond_order": 0.94, "relaxed_force_constant_N_per_m": 268, "ligand's_intrinsic_charge_e": -0.41}], "angles_degrees": {"C–Zr–MeCp": [103, 104], "C–Zr–O": [100], "MeCp–Zr–MeCp": [132], "MeCp–Zr–O": [105, 109]}, "centre's_charge_e": {"intrinsic": 1.36, "Bader": 2.21}, "dipole_moment_D": 2.29, "highest_filled_level_eV": -6.54, "orbital_gap_eV": 6.04, "zero_point_energy_kJ_per_mol": 716.1, "entropy_at_298_K_J_per_mol_K": 541, "strongest_harmonic_infrared_bands_[cm⁻¹,km/mol]": [[509, 175], [810, 155], [823, 72], [3047, 59], [3948, 68]], "atoms_Å": "Zr 0.000 0.000 0.000; C 2.238 -1.076 0.516; C 2.327 -0.659 -0.829; C 2.467 -1.543 -2.020; C 2.254 0.751 -0.829; C 2.159 1.200 0.511; C 2.148 0.066 1.341; H 2.210 -2.102 0.849; H 2.253 -1.000 -2.941; H 1.780 -2.388 -1.955; H 3.485 -1.933 -2.092; H 2.298 1.378 -1.707; H 2.104 2.227 0.837; H 2.068 0.066 2.416; C -2.379 0.895 -0.263; C -1.898 0.728 -1.575; C -2.455 -0.184 -2.613; C -0.809 1.615 -1.735; C -0.662 2.362 -0.541; C -1.625 1.907 0.373; H -3.185 0.333 0.185; H -1.670 -0.622 -3.230; H -3.032 -0.994 -2.162; H -3.134 0.359 -3.276; H -0.223 1.732 -2.635; H 0.070 3.135 -0.365; H -1.758 2.252 1.386; C -0.676 -0.373 2.145; H -1.753 -0.570 2.170; H -0.166 -1.259 2.537; H -0.479 0.452 2.835; O -0.426 -1.758 -0.804; H -1.245 -2.028 -1.214"}}, {"species": "MeOH", "name": "methanol", "formula": "CH4O", "smiles": "CO", "spin": "singlet"}], "run_times": ["search over shapes, conformers and spins, with the learned potential OrbMol-v2, 4 runs (3 to 36 atoms): 13 to 376 s each on 4 vCPUs (AMD EPYC).", "PBE0-D3(BJ) relaxations and vibrations, in the DFT code, 2 runs (33 to 36 atoms): 635 to 672 s each on 16 vCPUs (AMD EPYC).", "single points in four functionals, with PBE0's charges and bond orders, in the DFT code, 3 runs (33 to 39 atoms): 259 to 379 s each on 16 vCPUs (AMD EPYC).", "PBE0-D3(BJ) relaxations and vibrations, in the DFT code, 2 runs (3 to 6 atoms): 7 to 16 s each on 4 vCPUs (AMD EPYC).", "single points in four functionals, with PBE0's charges and bond orders, in the DFT code, 2 runs (3 to 6 atoms): 13 to 20 s each on 4 vCPUs (AMD EPYC).", "PBE0 single points without and with spin–orbit coupling, in the DFT code, 3 runs (33 to 39 atoms): 39 to 46 s each on 16 vCPUs (AMD EPYC).", "CCSD(T) in a triple-zeta basis, and MP2 in a quadruple-zeta one, in the DFT code (36 atoms): 147 s on one H100.", "PBE0 single points without and with spin–orbit coupling, in the DFT code, 2 runs (3 to 6 atoms): 3 to 7 s each on 4 vCPUs (AMD EPYC).", "CCSD(T) in a triple-zeta basis, and MP2 in a quadruple-zeta one, in the DFT code, 2 runs (3 to 6 atoms): 3 to 5 s each on 4 vCPUs (AMD EPYC).", "CCSD(T) in a triple-zeta basis, and MP2 in a quadruple-zeta one, in the DFT code, 2 runs (33 to 39 atoms): 120 to 180 s each on one H200.", "search for the saddle point, with the learned potential OrbMol-v2 (39 atoms): 1,491 s on 4 vCPUs (AMD EPYC).", "PBE0-D3(BJ) saddle search and vibrations, in the DFT code (39 atoms): 528 s on 16 vCPUs (AMD EPYC)."]}